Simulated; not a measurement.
{"formula": "CrSbS3", "space_group": "Pnma", "property": "electronic permittivity and Born charges", "method": {"name": "HSE06 perturbation theory, with the ions held, on the structure from r²SCAN+rVV10, in its magnetic order", "program": "dft", "known_error": "In our tests of HSE06 on 15 magnetic insulators, beside four in which it gave no value or didn't finish, the electronic permittivity was typically 6% from the measured one, and no crystal's mean error was much over 10%, except in two compounds of Eu, whose values were 20 and 51% too high."}, "notes": ["The structure's stability wasn't tested in HSE06.", "The values leave out spin–orbit coupling.", "The remaining notes are on the crystal's structure and ground state.", "Without a U, the gap in r²SCAN+rVV10 of a compound with moments on an open d shell can be several times too narrow.", "r²SCAN+rVV10 can choose the wrong magnetic order, or give one to a crystal that really has none."], "caution": "Some of these results are doubtful; see the notes after them.", "values": {"electronic_permittivity": null, "refractive_index": null, "principal_refractive_indices": null, "birefringence": null, "reflectance_below_the_gap": null, "electronic_polarisability_Å3_per_formula_unit": null, "electronic_permittivity_tensor": null, "born_charges_e": null}, "structure": {"cell": {"a": 8.773, "b": 3.632, "c": 12.758}, "sites": [["Cr", "4c", 0.157, 0.25, 0.0451], ["Sb", "4c", 0.0262, 0.25, 0.6623], ["S", "4c", 0.1719, 0.25, 0.4884], ["S", "4c", 0.2881, 0.25, 0.2122], ["S", "4c", 0.4997, 0.25, 0.606]], "relaxed_in": "r²SCAN+rVV10", "starting_structure": "a calculated one from the Materials Project"}, "ground_state": {"method": "r²SCAN+rVV10", "program": "dft", "energy_above_hull_meV_per_atom": 0, "magnetic_order": "ferromagnetic"}, "notes_on_the_results": {"notes": ["The numbers that follow are only as calculated, and are too unsure to count as results. The response to a field didn't converge with the k-points of our usual mesh, and a run on a finer one gave no result.", "Electronic permittivity ε∞, with the ions held: 8.74 along a, 10.01 along b and 9.43 along c, with a mean of 9.40. Well below the gap and above the vibrations, the mean gives a refractive index of 3.065, and the birefringence is 0.208.", "Born charges in e, as means over directions: Cr +2.40 (principal values +0.71, +3.17 and +3.33), Sb +4.18 (principal values +2.98, +4.29 and +5.27), S1 −2.53 (principal values −3.00, −2.51 and −2.09), S2 −2.03 (principal values −2.82, −1.97 and −1.31), S3 −2.02 (principal values −2.71, −1.81 and −1.54).", "Where the gap without exact exchange is narrow or closed, as it is here, HSE06's electronic permittivity can be far off."]}, "run_times": {"this_property": ["HSE06 single point (20 atoms, 20 k-points, spin-polarised): 49 s on 16 vCPUs (AMD EPYC).", "HSE06 DFPT permittivity and Born charges with their ground state (20 atoms, 20 k-points, spin-polarised): 49 min on 32 vCPUs (AMD EPYC).", "PBEsol+U single point, 2 runs (20 atoms, spin-polarised): 16 s (30 k-points) and 30 s (84 k-points) on 4 vCPUs (AMD EPYC).", "PBEsol+U single point with band energies, 4 runs (20 atoms, 84 k-points, spin-polarised): from 17 s (bands at 37 k-points) to 29 s (bands at 98 k-points) on 16 vCPUs (AMD EPYC), summing to 84 s.", "HSE06 DFPT permittivity and Born charges with their ground state, unfinished (20 atoms, 108 k-points, spin-polarised): 10 h on 32 vCPUs (AMD EPYC).", "Together these used 347 vCPU-hours."]}}